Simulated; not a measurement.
{"formula": "Ra2MgNpO6", "space_group": "Fm-3m", "property": "magnetic ground state among collinear orders", "method": {"name": "r²SCAN+U (U = 1 eV on Np)", "program": "dft", "known_error": "Our tests don't give its error for the magnetic order of a compound of Np or Pu, and it can choose the wrong order, or give one to a crystal that really has none."}, "notes": ["The moments are spins alone, and a site's is that within a sphere whose radius is about 0.4 of its atom's shortest bond.", "The values with spin–orbit coupling rest on a further run, with no atom moved and the spins started along c. All the others leave it out. A small change in an actinide's spin doesn't show that the coupling matters little.", "Nearly all the compounds of Ra from which the hull is built are copies of like elements' compounds, so a missing competing phase is likelier than usual.", "The moments on neptunium are the spins alone, without the orbital moment, which opposes the spin and is usually as large or larger. The real moments on neptunium, and their order, may be quite different, or they may vanish.", "With spin–orbit coupling a gap in r²SCAN+U is usually too narrow, so it needn't be nearer the real one than the gap without."], "caution": "Some of these results are doubtful; see the notes after them.", "values": {"magnetic_order": "antiferromagnetic", "kind_of_order_is_decided_in_this_method": true, "net_moment_μB_per_formula_unit": 0.0, "site_moments_μB": {"Np": [1.06, -1.06], "O": [0.05, -0.05]}, "with_spin_orbit": {"sizes_of_spin_moments_μB": {"Np": 0.98}}, "without_it_on_the_same_k_points": {"sizes_of_spin_moments_μB": {"Np": 1.06}}, "list_of_orders": [{"order": "the ground state's order (spins opposed in 2/3 of the Np–Np pairs at 5.99 Å)", "energy_meV_per_magnetic_atom": -1.1}, {"order": "spins opposed in half of the Np–Np pairs at 5.99 Å", "energy_meV_per_magnetic_atom": -0.9}, {"order": "parallel spins", "energy_meV_per_magnetic_atom": 0}, {"order": "no moments", "energy_meV_per_magnetic_atom": 908}]}, "structure": {"cell": {"a": 8.474}, "sites": [["Ra", "8c", 0.25, 0.25, 0.25], ["Mg", "4a", 0, 0, 0], ["Np", "4b", 0.5, 0.5, 0.5], ["O", "24e", 0.2548, 0, 0]], "relaxed_in": "r²SCAN+U (U = 1 eV on Np)", "starting_structure": "a guess, made by putting other elements into another crystal's structure, with its cell estimated from like compounds, by learned potentials and a fit to DFT's volumes"}, "ground_state": {"method": "r²SCAN+U", "program": "dft", "energy_above_hull_meV_per_atom": 0}, "notes_on_the_results": {"notes": ["By their coarse meshes of k-points, the list's energies can be several meV off.", "Spins are opposed in 2/3 of the Np–Np pairs at 5.99 Å and in none at 8.47 Å. The spins form alternating (100) layers, 4.2 Å apart.", "This is the lowest state found from four collinear starts. The list's distances and energies, per Np, are from rougher runs with fewer k-points, on the structure relaxed from parallel spins. With the full k-points, and relaxed only where that promised a gain, this state lies 1.3 meV per Np below parallel spins. Relaxing this order promised next to no gain, so its structure is the one to which the parallel start relaxed. In the list, the state at +908 is a metal.", "The electrons with a U may settle in several states, and this is the lowest that a search found in this cell."]}}